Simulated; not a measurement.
{"formula": "ZrRhIrSn", "space_group": "I-4m2", "property": "electric field gradients and quadrupole couplings", "method": {"name": "r²SCAN", "program": "dft", "known_error": "These runs use's own PAW data, which differ from the ground state's."}, "notes": ["The gradients are for atoms at rest. Vzz is the tensor's principal value of largest size. A coupling is the size of eQVzz/h, for the isotope's tabulated quadrupole moment Q (Stone, IAEA, INDC(NDS)-0833, 2021).", "Spin–orbit coupling is left out, which can move the gradients at and beside Ir and Sn. In our tests it moved some heavy elements' by next to nothing, and Bi's in Bi₂Se₃ by over half."], "caution": "Some of these results are doubtful; see the notes after them.", "values": {"sites": {"Zr": {"Vzz_1e21_V_per_m2": -3.01, "asymmetry": 0.0, "isotope": "91Zr", "quadrupole_coupling_size_MHz": 12.8, "highest_NQR_line_MHz": 3.84}, "Rh": {"Vzz_1e21_V_per_m2": -5.49, "asymmetry": 0.0}, "Ir": {"Vzz_1e21_V_per_m2": -9.28, "asymmetry": 0.0, "Vzz_axis": "along c", "isotope": "191Ir", "quadrupole_coupling_size_MHz": 183, "highest_NQR_line_MHz": 91.5}, "Sn": {"Vzz_1e21_V_per_m2": 6.64, "asymmetry": 0.0}}}, "structure": {"cell": {"a": 4.245, "c": 7.557}, "sites": [["Zr", "2a", 0, 0, 0], ["Rh", "2c", 0, 0.5, 0.25], ["Ir", "2d", 0, 0.5, 0.75], ["Sn", "2b", 0, 0, 0.5]], "relaxed_in": "r²SCAN", "starting_structure": "a calculated one from the Alexandria database"}, "ground_state": {"method": "r²SCAN", "program": "dft", "energy_above_hull_meV_per_atom": 36, "magnetic_order": "none"}, "notes_on_the_results": {"notes": ["By Löwdin's projections in the DFT code, Ir's d orbitals hold 8.11 electrons, and dxy + dx²−y² − (dxz + dyz)/2 − dz² is −0.09, with z along the axis of Vzz. These counts move charge from anions to cations, so they compare only between sites with like neighbours, and to about 0.03 electron. A positive imbalance makes Vzz more positive, but uneven p orbitals, which aren't counted, often outweigh it.", "The gradient at Ir is less sure than the known error says.", "At Zr, Rh and Sn, a coarser mesh of k-points may change the gradient by up to a quarter, or by 0.04 × 10²¹ V/m² where it is small."]}, "run_times": {"this_property": ["r²SCAN single point with electric field gradients (4 atoms, 16,000 k-points): 1.9 min on 4 vCPUs (Intel Xeon).", "r²SCAN single point with electric field gradients on a coarser k-mesh as a check (4 atoms, 19×19×19 k-mesh): 65 s on 4 vCPUs (Intel Xeon).", "r²SCAN single point (4 atoms, 3,456 k-points): 36 s on 4 vCPUs (AMD EPYC).", "Together these used 14 vCPU-minutes."]}}